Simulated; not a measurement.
{"formula": "K4BiF", "space_group": "Cmcm", "property": "refractive index and optical absorption", "method": {"name": "r²SCAN+rVV10 by independent particles, moved to HSE06's gap, without excitons, local fields, phonons or spin–orbit coupling", "program": "dft", "known_error": "In our test on PbTe, whose gap spin–orbit coupling nearly closes, this method falsely made it a solar cell of 28% efficiency."}, "notes": ["If p, d or f levels of Bi form a band edge, spin–orbit coupling mixes them, which can shrink the spread between polarisations.", "The onsets share the error of HSE06's gap. In our tests on 56 compounds of Tl, Pb or Bi, HSE06 without spin–orbit coupling missed the measured gap by 0.5 eV on average, and was usually too wide.", "The remaining notes are on the crystal's structure and ground state.", "The ground state's two gaps alone don't show whether spin–orbit coupling has inverted the bands.", "Without spin–orbit coupling, the gap in r²SCAN+rVV10 of a compound of Pb, Bi or Po can be far wider than the real one, as it is in PbTe and Bi₂Te₃.", "With spin–orbit coupling a gap in r²SCAN+rVV10 is usually too narrow, unless the bands are inverted, so it needn't be nearer the real one than the gap without."], "caution": "Some of these results are doubtful; see the notes after them.", "values": {"refractive_index_at_long_wavelengths": 2.52, "electronic_permittivity": 6.35, "refractive_index_at_589_nm": 2.97, "refractive_index_at_589_nm_by_polarisation": {"along a": 2.72, "along b": 3.12, "along c": 3.07}, "birefringence_at_long_wavelengths": 0.084, "birefringence_at_589_nm": 0.406, "abbe_number": null, "onset_of_direct_absorption_at_1_per_μm_eV": 1.02, "onset_above_band_gap_eV": 0.28, "onset_of_direct_absorption_at_10_per_μm_eV": 1.8, "direct_absorption_at_589_nm_per_μm": 23, "efficiency_of_an_ideal_solar_cell_0.5_μm_thick_by_direct_absorption_percent": 20.5}, "structure": {"cell": {"a": 5.78, "b": 18.428, "c": 7.475}, "sites": [["K", "4a", 0, 0, 0], ["K", "4c", 0, 0.4239, 0.25], ["K", "8f", 0, 0.1893, 0.5017], ["Bi", "4c", 0, 0.6259, 0.25], ["F", "4c", 0, 0.9058, 0.25]], "relaxed_in": "r²SCAN+rVV10", "starting_structure": "a calculated one from the Alexandria database"}, "ground_state": {"method": "r²SCAN+rVV10", "program": "dft", "energy_above_hull_meV_per_atom": 11, "magnetic_order": "none"}, "notes_on_the_results": {"notes": ["Spin–orbit coupling takes much of HSE06's least direct gap, so this spectrum, which lacks it, may be far from the real one.", "Every transition is moved up by 0.13 eV, which makes the least direct gap 0.82 eV, as in HSE06. The band gap in HSE06 is 0.74 eV, and without phonons nothing is absorbed between the two.", "The transition across r²SCAN+rVV10's least direct gap, at Γ, is allowed: its Kane energy 2|p|²/m is 1.27 eV, as a mean over polarisations (3.8 along a, 0.00 along b and 0.00 along c). That is summed over the 2 transitions within about 0.03 eV of the lowest.", "Some polarisation reaches 1 per μm at 0.87 eV, and at 1.07 eV all of them do, a spread of 0.20 eV. By axis, it is first reached at 0.87 eV along a, 1.07 eV along b and 1.06 eV along c.", "Up to 8 eV, the mean ε₂, smoothed by 0.1 eV, has peaks of 7.0 at 2.3 eV, 8.0 at 3.4 eV and 1.2 at 7.3 eV.", "Light of 589 nm lies above the direct gap, so the index there is the real part of a complex one, which we haven't tested and which can change fast with the wavelength. The mean index doesn't rise from 656 nm to 486, where it is 3.04 and 2.38, so it has no Abbe number.", "Sunlight (AM1.5G) offers 58.4 mA/cm² above the band gap of 0.74 eV, of which a film 500 nm thick on a mirror, with no reflection at its front, absorbs 49.0 by direct transitions. With only the radiative loss of a perfect absorber with that gap, a film's efficiency would be 20.5%.", "Spin–orbit coupling, which is left out, narrows the least direct gap by 0.38 eV, and may move the onsets by as much. A solar cell's efficiency could be far from this one.", "Spin–orbit coupling may invert these bands, which would make this spectrum's edge false."]}, "run_times": {"this_property": ["HSE06 single point with band energies (12 atoms, 48 k-points, bands at 1 k-point): 19 s on 32 vCPUs (Intel Xeon).", "r²SCAN+rVV10 single point with independent-particle optics (12 atoms, 96 k-points, 48-point k-mesh for the optics, 127 bands, k·p interpolation between the k-points): 98 s on 4 vCPUs (Intel Xeon).", "r²SCAN+rVV10 single point with independent-particle optics (12 atoms, 96 k-points, 1 k-point for the optics, 21 empty bands): 48 s on 4 vCPUs (Intel Xeon).", "Together these used 20 vCPU-minutes."]}}